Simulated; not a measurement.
{"formula": "Ag6AlF12", "space_group": "R-3", "property": "band gap", "method": {"name": "HSE06, without phonons or spin–orbit coupling", "program": "dft", "known_error": "We have no test on such magnets, and in our tests on 44 magnetic insulators of 3d metals HSE06 missed the measured gap by 0.7 eV on average."}, "notes": ["The least direct gap is taken within one spin.", "Coordinates of k are in the reciprocal axes of the conventional cell.", "The remaining notes are on the crystal's structure and ground state.", "Without a U, r²SCAN can turn an insulating oxide or halide with moments into a metal.", "r²SCAN can give a metal moments that are too large, or that the real one lacks, and can choose the wrong order."], "caution": "The crystal's structure or ground state is in some doubt; see the notes after the results.", "values": {"band_gap_eV": 0.06, "gap_type": "indirect", "valence_top_at": "Γ", "conduction_bottom_at": "zone-boundary point k = (0.5, 0.5, 0)", "least_direct_gap_eV": 0.12, "least_direct_gap_at": "Γ", "sizes_of_the_largest_moments_within_atomic_spheres_μB": {"Ag": 0.33, "F": 0.15}}, "structure": {"cell": {"a": 9.65, "c": 9.801}, "sites": [["Ag", "18f", 0.0482, 0.2598, 0.6595], ["Al", "3a", 0, 0, 0], ["F", "18f", 0.0328, 0.2224, 0.3948], ["F", "18f", 0.0678, 0.1792, 0.8971]], "relaxed_in": "r²SCAN", "starting_structure": "a calculated one from the Alexandria database"}, "ground_state": {"method": "r²SCAN", "program": "dft", "energy_above_hull_meV_per_atom": 10, "band_gap_eV": 0.0, "magnetic_order": "ferromagnetic", "kind_of_order_is_decided_in_this_method": false}, "notes_on_the_results": {"notes": ["Both edges belong to the minority spin.", "The remaining notes are on the crystal's structure and ground state.", "The magnetic order is undecided, since the lowest states are too close to rank with confidence."]}, "run_times": {"this_property": ["HSE06 single point with band energies, 3 runs (19 atoms, 81 k-points, spin-polarised): from 6.0 min (bands at 3 k-points) to 7.2 min (bands at 7 k-points) on 16 vCPUs (AMD EPYC), summing to 20 min.", "HSE06 single point with band energies (19 atoms, 81 k-points, bands at 7 k-points, spin-polarised): 4.6 min on 32 vCPUs (AMD EPYC).", "PBEsol+U single point, 2 runs (19 atoms, 3×3×3 k-mesh, spin-polarised): 9 s each on 4 vCPUs (AMD EPYC).", "PBEsol+U search for the lowest filling of the orbitals (19 atoms, 3×3×3 k-mesh, spin-polarised, light settings): 39 s on 4 vCPUs (AMD EPYC).", "Together these used 7.8 vCPU-hours."]}}